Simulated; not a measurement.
{"formula": "In3GaSn2", "space_group": "Cmmm", "property": "electric field gradients and quadrupole couplings", "method": {"name": "r²SCAN", "program": "dft", "known_error": "In our tests on 74 crystals, 83 quadrupole couplings of various elements lay typically 10% from the measured ones, and within 25% four times in five, though small ones can be far off."}, "notes": ["The gradients are for atoms at rest. Vzz is the tensor's principal value of largest size. A coupling is the size of eQVzz/h, for the isotope's tabulated quadrupole moment Q (Stone, IAEA, INDC(NDS)-0833, 2021). A site's number counts its element's sites in the structure's order.", "Spin–orbit coupling is left out, which can move the gradients at and beside In and Sn. In our tests it moved some heavy elements' by next to nothing, and Bi's in Bi₂Se₃ by over half.", "The remaining notes are on the crystal's structure and ground state.", "r²SCAN puts grey tin, the reference for Sn, about 0.1 eV per atom too far below white tin, the metal (against the real difference in Mehl et al., arXiv:2010.07168). So a metal's formation energy can be about 0.1 eV too high for each Sn atom, as our fit to measured intermetallics also finds, with a wide scatter. That changes its energy above the hull only where elemental Sn is a competing phase."], "caution": "Some of these results are doubtful; see the notes after them.", "values": {"sites": {"In1": {"Vzz_1e21_V_per_m2": 7.79, "asymmetry": 0.9, "isotope": "115In", "quadrupole_coupling_size_MHz": 145, "highest_NQR_line_MHz": 22.6}, "In2": {"Vzz_1e21_V_per_m2": -0.95, "asymmetry": 0.45, "isotope": "115In", "quadrupole_coupling_size_MHz": 17.7, "highest_NQR_line_MHz": 2.91}, "Ga": {"Vzz_1e21_V_per_m2": 1.54, "asymmetry": 0.5, "Vzz_axis": "along a", "isotope": "69Ga", "quadrupole_coupling_size_MHz": 6.36, "highest_NQR_line_MHz": 3.31}, "Sn": {"Vzz_1e21_V_per_m2": 5.78, "asymmetry": 0.87}}}, "structure": {"cell": {"a": 3.682, "b": 19.52, "c": 4.462}, "sites": [["In", "2a", 0, 0, 0], ["In", "4i", 0, 0.3138, 0], ["Ga", "2c", 0.5, 0, 0.5], ["Sn", "4j", 0, 0.1238, 0.5]], "relaxed_in": "r²SCAN", "starting_structure": "a calculated one from the Alexandria database"}, "ground_state": {"method": "r²SCAN", "program": "dft", "energy_above_hull_meV_per_atom": 106, "magnetic_order": "none"}, "notes_on_the_results": {"notes": ["At Ga, a coarser mesh of k-points changes the gradient by 10%.", "By Löwdin's projections, Ga's p orbital along the axis of Vzz holds 0.62 electrons, and the two across it 0.67 each on average. These counts move charge from anions to cations, so they compare only between sites with like neighbours, and to about 0.03 electron. In our tests an imbalance of under 0.2 electron followed the gradient poorly.", "At In1, In2 and Sn, a coarser mesh of k-points may change the gradient by up to a quarter, or by 0.04 × 10²¹ V/m² where it is small.", "Where the asymmetry is near 1, Vzz's sign and axis say little.", "The remaining notes are on the crystal's structure and ground state.", "The crystal's relaxation moved far from the starting structure."]}, "run_times": {"this_property": ["r²SCAN single point with electric field gradients (6 atoms, 2,340 k-points): 16 s on 16 vCPUs (AMD EPYC).", "r²SCAN single point with electric field gradients (6 atoms, 1,120 k-points): 28 s on 4 vCPUs (AMD EPYC).", "r²SCAN single point (6 atoms, 560 k-points): 25 s on 4 vCPUs (AMD EPYC).", "Together these used 7.8 vCPU-minutes."]}}